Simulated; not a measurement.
{"formula": "RhIr2Pt6", "space_group": "Fmmm", "property": "plasma frequency and Fermi velocity", "method": {"name": "r²SCAN", "program": "The DFT code and BoltzTraP2 26.3.1", "known_error": "In our tests on 28 metals, its plasma frequencies missed the measured ones by 13% in the median and were mostly too high, most of all in the magnets Fe and FeSn, at 1.7 and 2.6 times the measured."}, "notes": ["BoltzTraP2 interpolated the bands from 14450 irreducible k-points. The sums over the Fermi surface are at 300 K, without spin–orbit coupling. The plasma frequency is Drude's, unscreened. All electrons are taken to have one mean free path λ, which isn't calculated. Correlations that make electrons heavier are left out.", "These are the figures of the magnetic order that is given, and can change much with that order.", "The remaining notes are on the crystal's structure and ground state.", "The magnetic orders were compared without spin–orbit coupling, which is strong on Rh, and can change which is lowest.", "r²SCAN can give a metal moments that are too large, or that the real one lacks, and can choose the wrong order."], "caution": "The crystal's structure or ground state is in some doubt; see the notes after the results.", "values": {"plasma_frequency_eV": 6.76, "rms_fermi_velocity_1e5_m_per_s": 4.36, "resistivity_times_mean_free_path_1e-16_ohm_m2": 5.32, "lowest_plasma_frequency_eV": 6.43, "highest_plasma_frequency_eV": 6.92, "resistivity_times_mean_free_path_along_best_axis_1e-16_ohm_m2": 5.08, "resistivity_times_mean_free_path_along_worst_axis_1e-16_ohm_m2": 5.87, "spin_polarisation_of_current_percent": -8}, "structure": {"cell": {"a": 3.901, "b": 11.794, "c": 11.688}, "sites": [["Rh", "4a", 0, 0, 0], ["Ir", "8i", 0, 0, 0.3319], ["Pt", "8h", 0, 0.3376, 0], ["Pt", "16m", 0, 0.1632, 0.1662]], "relaxed_in": "r²SCAN", "starting_structure": "a calculated one from the Alexandria database"}, "ground_state": {"method": "r²SCAN", "program": "dft", "energy_above_hull_meV_per_atom": 54, "magnetic_order": "ferromagnetic", "kind_of_order_is_decided_in_this_method": false}, "notes_on_the_results": {"notes": ["The plasma frequency is 6.92 eV along a, 6.91 along c and 6.43 along b, with a root mean square of 6.76.", "The resistivity times λ is 5.08 × 10⁻¹⁶ Ω m² along a, 5.09 along c and 5.87 along b, with a harmonic mean of 5.32.", "The mean plasma frequency is 4.57 eV for the majority spin and 4.97 eV for the minority spin, which add in squares. In these sums the two spins have 0.78 and 0.59 states per eV and atom, with root-mean-square velocities of 3.92 and 4.89 × 10⁵ m/s. With one relaxation time, the current's spin polarisation is 8%, in favour of the minority spin.", "The remaining notes are on the crystal's structure and ground state.", "The magnetic order is undecided, since the lowest states are too close to rank with confidence."]}, "run_times": {"this_property": ["r²SCAN single point with band energies, 53 runs (9 atoms, 648 k-points, spin-polarised): from 15 s (bands at 121 k-points) to 91 s (bands at 458 k-points) on 16 vCPUs, summing to 33 min.", "BoltzTraP2, band interpolation and Boltzmann transport, 4 runs (9 atoms, 23 bands): from 23 s (259 irreducible k-points) to 54 s (1,781 irreducible k-points) on 4 vCPUs (AMD EPYC), summing to 2.2 min.", "BoltzTraP2, band interpolation and Boltzmann transport, 2 runs (9 atoms, 23 bands): 1.8 min (5,040 irreducible k-points) and 12 min (14,450 irreducible k-points) on 32 vCPUs.", "Together these used 16 vCPU-hours."]}}